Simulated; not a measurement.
{"formula": "Li4BaN2", "space_group": "I4_1/amd", "property": "refractive index and optical absorption", "method": {"name": "r²SCAN by independent particles, moved to HSE06's gap, without excitons, local fields, phonons or spin–orbit coupling", "program": "dft", "known_error": "In our tests on 54 crystals with direct gaps over 1.2 eV, it missed the refractive index measured below the gap by 3% on average, while Abbe numbers were about a quarter too high, and absorption near the edge was often only half the measured."}, "notes": ["The onsets share the error of HSE06's gap. In our tests on 150 semiconductors to which it gave 1 to 4 eV, HSE06 missed the measured gap by 0.3 eV on average, and was up to about 1 eV too narrow in ionic ones.", "Coordinates of k are in the reciprocal axes of the conventional cell."], "caution": "Some of these results are doubtful; see the notes after them.", "values": {"refractive_index_at_long_wavelengths": 2.39, "electronic_permittivity": 5.72, "refractive_index_at_589_nm": 2.82, "refractive_index_at_589_nm_by_polarisation": {"across c": 2.61, "along c": 3.2}, "birefringence_at_long_wavelengths": 0.185, "birefringence_at_589_nm": 0.592, "abbe_number": null, "onset_of_direct_absorption_at_1_per_μm_eV": 2.03, "onset_above_band_gap_eV": 0.44, "onset_of_direct_absorption_at_10_per_μm_eV": 2.62, "direct_absorption_at_589_nm_per_μm": 2.3, "efficiency_of_an_ideal_solar_cell_0.5_μm_thick_by_direct_absorption_percent": 16.5}, "structure": {"origin_choice": 2, "cell": {"a": 3.836, "c": 28.163}, "sites": [["Li", "8e", 0, 0.25, 0.2988], ["Li", "8e", 0, 0.25, 0.7709], ["Ba", "4a", 0, 0.75, 0.125], ["N", "8e", 0, 0.25, 0.0536]], "relaxed_in": "r²SCAN", "starting_structure": "a calculated one, made by putting other elements into a structure from the Materials Project or the Crystallography Open Database and relaxing it with the learned potential PET-OMat"}, "ground_state": {"method": "r²SCAN", "program": "dft", "energy_above_hull_meV_per_atom": 0, "magnetic_order": "none"}, "notes_on_the_results": {"notes": ["Every transition is moved up by 0.55 eV, which makes the least direct gap 1.96 eV, as in HSE06. The band gap in HSE06 is 1.59 eV, and without phonons nothing is absorbed between the two.", "The transition across r²SCAN's least direct gap, at a point near k = (0.44, 0.44, 0), is weak: its Kane energy 2|p|²/m is 0.04 eV, as a mean over polarisations (0.06 across c and 0.00 along c). The first transition at that point whose mean Kane energy is 1 eV or more lies 1.02 eV higher.", "The polarisations' onsets lie close together: their spread, from where one reaches 1 per μm to where all do, is 0.06 eV.", "Up to 9 eV, the mean ε₂, smoothed by 0.1 eV, has peaks of 9.8 at 3.9 eV and 3.4 at 7.6 eV.", "Light of 589 nm lies above the direct gap, so the index there is the real part of a complex one, which we haven't tested and which can change fast with the wavelength. The mean index rises by 0.3603 from 656 to 486 nm, for an Abbe number of 5.1, which doesn't count, since the crystal absorbs at or near those wavelengths.", "Sunlight (AM1.5G) offers 25.8 mA/cm² above the band gap of 1.59 eV, of which a film 500 nm thick on a mirror, with no reflection at its front, absorbs 14.0 by direct transitions. With only the radiative loss of a perfect absorber with that gap, a film's efficiency would be 16.5%. With so indirect a gap a real film also absorbs with a phonon's help, as silicon does, and could be far more efficient.", "The remaining notes are on the crystal's structure and ground state.", "At its size, the gap in r²SCAN is typically 20 to 40% too narrow, by our tests, and can be under half the real one."]}, "run_times": {"this_property": ["HSE06 single point with band energies (14 atoms, 81 k-points, bands at 7 k-points): 16 s on 16 vCPUs (Intel Xeon).", "r²SCAN single point with independent-particle optics (14 atoms, 81 k-points, 86 bands, k·p interpolation between the k-points): 21 s on 4 vCPUs (AMD EPYC).", "r²SCAN single point with independent-particle optics (14 atoms, 81 k-points, 1 k-point for the optics, 29 empty bands): 10 s on 4 vCPUs (Intel Xeon).", "Together these used 6.3 vCPU-minutes."]}}